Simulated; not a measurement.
{"formula": "RhPt6Cu5", "space_group": "Immm", "property": "optical response and colour of a metal", "method": {"name": "r²SCAN", "program": "dft", "known_error": "In our tests on 21 metals, its reflectance near 633 nm missed the measured one by 4 percentage points in the median, but by 19 to 28 in copper, TiN and AuAl₂, and in an earlier test by 38 in VN."}, "notes": ["The spectrum is that of independent particles, without local fields or spin–orbit coupling. The free electrons' damping isn't calculated, but taken as 0.1 eV. The transitions between bands are smeared by 0.1 eV, and their lifetimes, which would smooth peaks and dips, are left out.", "A reflectance is a flat surface's at normal incidence, and the colour is that of its mirror reflection in daylight. They and ε are means over polarisations. The film is free-standing and has that mean ε, and the sunlight is AM1.5G. The sphere is far smaller than the wavelength, and a value for a range is a mean over photon energy.", "r²SCAN puts the filled d bands of Cu too high, so any transitions from them begin too low, in a true metal by some tenths of an eV.", "The lowest plasmon is taken as the first energy at which ε₁ rises through zero with an ε₂ under 2, or under 5 if that zero is sharp."], "structure": {"cell": {"a": 3.851, "b": 7.347, "c": 11.606}, "sites": [["Rh", "2a", 0, 0, 0], ["Pt", "4h", 0, 0.2451, 0.5], ["Pt", "8l", 0, 0.2527, 0.1676], ["Cu", "2d", 0.5, 0, 0.5], ["Cu", "4i", 0, 0, 0.3321], ["Cu", "4j", 0.5, 0, 0.1664]], "relaxed_in": "r²SCAN", "starting_structure": "a calculated one from the Alexandria database"}, "values": {"unscreened_plasma_energy_of_free_electrons_eV": 3.62, "least_unscreened_plasma_energy_over_polarisations_eV": 3.42, "polarisation_of_plasmon_and_onset": "along a", "lowest_plasmon_eV": null, "interband_onset_eV": null, "reflectance_percent": {"450 nm": 63, "550 nm": 70, "633 nm": 73, "650 nm": 74}, "permittivity_at_633_nm": {"ε1": -17, "ε2": 21}, "interband_ε2": {"0.5 eV": 188, "0.75 eV": 112, "1 eV": 67, "1.25 eV": 46, "1.5 eV": 34, "2 eV": 20, "3 eV": 12, "5 eV": 4.7}, "plasmonic_quality_−ε1/ε2_at_633_nm": 0.83, "colour_CIELAB": {"L*": 87, "a*": 0, "b*": 5, "C*": 5}, "sunlight_absorbed_by_an_opaque_piece_percent": 26, "daylight_through_a_10_nm_film_percent": 21, "width_of_hyperbolic_range_eV": 0.0, "absorption_of_a_small_sphere_in_water_um2_per_um3": {"400 to 700 nm": 15, "700 to 1350 nm": 2.5}, "mean_interband_ε2_from_800_to_2500_nm": 80}, "ground_state": {"method": "r²SCAN", "program": "dft", "energy_above_hull_meV_per_atom": 36, "magnetic_order": "none"}, "notes_on_the_results": {"notes": ["The free electrons' plasma energy is 3.62 eV (3.9 along a, 3.4 along b and 3.5 along c). The plasmon is given for light polarised along a, where the crystal conducts best. That polarisation's ε₁ first rises through zero at 5.74 eV, but with an ε₂ of 4.1 that is too damped to count as a plasmon. With such a loss a zero counts only if its width is under a fifth of its energy, and this one's width is 2.38 eV. That polarisation has no plasmon up to 24 eV.", "Up to 8 eV, the mean ε₂ of the transitions between bands has a local peak of 5.4 at 6.3 eV. For light polarised along a, the ε₂ of the transitions between bands is already over 1 at 0.3 eV, the lowest energy that is looked at, so no onset is given.", "At 633 nm, depending on the polarisation, it reflects 74% along a, 70% along b and 74% along c, a contrast of 4 points.", "The absorption of a small sphere of it in water has no strong, clear peak between 0.5 and 5 eV, but rises to 106 μm² per μm³ by 5 eV. The sphere's plasmon needs ε₁ near −3.5 and a small ε₂.", "From 6.60 eV to 7.43 eV, ε₁ is negative for one polarisation and positive for another, and that is the widest of several such stretches. But to count as hyperbolic it has to be larger in size than ε₂ in both, and no such range is 0.05 eV wide. Within that stretch it comes nearest at 7.00 eV, where ε is −0.55 + 3.7i along a, 0.51 + 3.8i along b and −0.68 + 3.7i along c."]}, "run_times": {"this_property": ["r²SCAN single point with independent-particle optics (12 atoms, 400 k-points, 100-point k-mesh for the optics, 198 bands, k·p interpolation between the k-points): 5.8 min on 4 vCPUs (Intel Xeon)."]}}